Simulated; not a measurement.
{"material": "amorphous La₅₇Zr₄₃ oxide", "nominal_atomic_percent": {"La": 20.99, "O": 63.17, "Zr": 15.84}, "how_its_cells_were_made": "The learned potential PET-MAD-S 1.6 cooled 6 melts of about 101 atoms (starting temperature 4000 to 4300 K) at 87 to 94 K/ps, with its pressure corrected to DFT's, to 45% of their starting temperature, and then to 300 K in a few ps. VASP, in r²SCAN+rVV10 without spin, then relaxed each glass's atoms and volume at 0 K. Springs kept the hot anions from pairing. So fast a quench leaves more disorder than a real glass has, and the composition may really crystallise or unmix.", "cell": "Number 3 of 6. One cell's values scatter about the glass's.", "atoms_in_the_cell": {"La": 22, "O": 65, "Zr": 16}, "structure": {"method": "A learned potential's quench, last relaxed in r²SCAN+rVV10 by our DFT code.", "cubic_cell_side_angstrom": 11.793, "positions_angstrom": {"La": [[4.36, 9.16, 8.12], [8.35, 11.69, 1.2], [1.23, 5.51, 1.15], [11.01, 8.51, 2.7], [3.81, 0.75, 6.35], [6.74, 5.75, 9.29], [1.58, 6.53, 9.15], [3.05, 1.71, 1.83], [7.02, 0.37, 8.69], [7.68, 7.87, 2.04], [9.96, 5.84, 7.71], [0.06, 9.03, 6.92], [3.86, 3.46, 9.87], [10.08, 9.14, 10.2], [10.54, 0.73, 7.1], [6.23, 7.15, 5.33], [8.38, 4.27, 4.69], [1.07, 11.38, 4.09], [10.42, 2.79, 9.96], [3.36, 4.27, 4.2], [6.12, 4.61, 1.67], [1.65, 11.42, 9.26]], "O": [[7.22, 9.77, 0.54], [4.93, 4.78, 8.33], [7.36, 5.93, 3.43], [10.78, 10.41, 5.0], [11.18, 6.71, 9.97], [0.37, 1.31, 10.61], [5.31, 4.99, 5.16], [4.91, 2.81, 2.82], [8.05, 0.3, 3.65], [8.15, 7.38, 10.55], [10.9, 4.46, 0.22], [4.22, 8.03, 6.03], [6.02, 7.27, 0.61], [5.45, 10.39, 10.08], [11.33, 10.72, 8.49], [8.15, 8.73, 5.43], [3.28, 8.92, 3.06], [10.09, 5.69, 5.4], [1.43, 1.24, 7.37], [9.04, 4.83, 9.7], [6.2, 10.36, 7.31], [9.11, 1.43, 8.76], [3.94, 1.41, 11.35], [9.9, 1.74, 0.53], [10.29, 10.79, 0.09], [0.54, 8.14, 4.75], [6.98, 0.71, 11.12], [7.72, 2.86, 2.48], [11.35, 1.4, 4.97], [8.36, 5.02, 0.79], [8.67, 11.14, 6.69], [3.49, 3.15, 6.35], [2.36, 6.3, 4.64], [6.09, 8.92, 3.46], [11.15, 3.3, 7.7], [4.91, 7.59, 10.05], [3.61, 11.36, 8.22], [7.48, 4.81, 6.96], [2.98, 11.35, 2.48], [6.69, 2.51, 5.29], [3.92, 5.57, 1.76], [5.84, 0.21, 1.84], [9.77, 8.25, 7.89], [6.7, 7.64, 7.73], [2.22, 1.73, 4.22], [0.38, 6.53, 7.04], [0.47, 1.2, 2.15], [1.65, 10.92, 11.58], [5.35, 4.82, 11.16], [0.92, 4.07, 5.17], [11.75, 6.27, 2.92], [10.06, 7.64, 0.71], [4.43, 9.98, 0.81], [2.19, 10.12, 5.72], [5.45, 2.01, 7.93], [1.87, 8.78, 8.57], [2.67, 5.34, 10.95], [5.11, 0.04, 4.38], [8.01, 9.83, 9.47], [1.95, 4.15, 8.63], [2.38, 7.74, 0.45], [9.03, 9.71, 2.78], [10.37, 3.63, 3.22], [1.71, 3.66, 2.35], [0.62, 10.11, 2.06]], "Zr": [[1.31, 3.19, 7.06], [6.56, 8.77, 10.79], [6.37, 1.5, 3.61], [4.16, 6.58, 0.01], [5.26, 11.7, 11.61], [9.68, 6.03, 11.3], [9.49, 3.45, 1.48], [8.81, 10.51, 4.68], [5.62, 3.72, 6.75], [4.9, 10.4, 2.9], [0.35, 2.67, 3.69], [7.91, 9.23, 7.44], [2.69, 8.29, 4.82], [0.27, 6.06, 4.92], [11.78, 0.24, 0.44], [2.44, 9.65, 1.16]]}}, "density": {"method": "The volume that VASP's r²SCAN+rVV10 gave after the learned potential's quench.", "known_error": "It was 4% from the measured density (root mean square) in 45 oxide glasses and dense films.", "g_per_cm3": 5.62}, "thermal_conductivity": {"method": "Calculated by the harmonic theory of Allen and Feldman, in r²SCAN+rVV10 without spin, by our plane-wave PAW DFT code. That relaxed the cell's atoms again at its volume, to 0.003 eV/Å, and found its force constants by perturbation theory, at 500 eV and Γ. They were interpolated to 4×4×4 wavevectors, with the long-ranged forces of the Born charges. A mode's diffusivity sums its couplings to the others by the heat flux, and we gave that sum's delta function a Gaussian's standard deviation of 0.89 meV, which is four spacings of the lower half of the modes. The modes have Bose–Einstein statistics, and the structure is frozen at every temperature. Anharmonicity, the long free paths of sound waves, any electrons' heat and a film's interfaces are left out.", "known_error": "It usually reads low, and it failed its check on films. For about 55 bulk oxide glasses at room temperature, it gave a median 0.8 of the measured value, and 0.65 to 1.1 for eight in ten. About a quarter of those were measured as diffusivities, which we multiplied by our own heat capacities. For 19 oxide and nitride films the median was 0.8 too, but that range was 0.5 to 1.6, and it predicted the changes between one laboratory's films no better than assuming none. In–Zn and In–Ga–Zn oxides read 0.45 to 0.75, and no oxide of Hf or Zr could be checked. Other temperatures are nearly unchecked, and the cold values can be much lower still, as Si₃N₄'s was at 100 K.", "at_300_k_w_per_m_k": 0.72, "along_x_y_and_z_at_300_k_w_per_m_k": [0.721, 0.717, 0.721], "by_temperature_w_per_m_k": {"100 K": 0.395, "150 K": 0.526, "200 K": 0.617, "250 K": 0.678, "300 K": 0.72, "400 K": 0.769, "500 K": 0.795, "600 K": 0.811}}, "dielectric_response": {"method": "Perturbation theory in r²SCAN+rVV10 by our DFT code, on a shifted 2×2×2 mesh, with the ions' part from the harmonic modes at Γ. One soft mode can dominate that part in a cell.", "known_error": "These weren't themselves checked against measurements. In 356 oxide cells both constants were a median 2% above those of a method in VASP, whose static constant erred by about 25% against measured oxides. That one was 1.6 to 1.8 times too high for five of nine films with much La or Zr, and only 0.4 to 0.6 of the four highest measured constants, those of Nb₂O₅, SrTa₂O₆, LaLuO₃ and a bismuth borate.", "electronic_dielectric_constant": 4.17, "static_dielectric_constant": 24.0, "mean_born_charges_e": {"La": 4.14, "O": -2.6, "Zr": 4.88}}, "run_times": ["r²SCAN+rVV10 relaxation, perturbation theory with a field and Allen–Feldman sums in our DFT code (103 atoms): 544 s on 16 vCPUs (AMD EPYC)."]}